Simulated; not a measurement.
{"material": "monolayer MoS₂ on CoSi₂(110)", "family": "contacts to monolayer semiconductors", "design": {"channel": "MoS2", "contact": "CoSi2", "face": "(110)"}, "system": "monolayer MoS₂ on CoSi₂(110)", "channel": "MoS₂", "contact": "CoSi₂", "contact_structure": "fluorite", "contact_face": "(110)", "method": "One unstrained sheet on a slab of the contact, relaxed in r²SCAN+rVV10 by our DFT code, with 0.1 eV of Gaussian smearing, from a structure that the learned potential PET-MAD had chosen and relaxed. The free sheet's HSE06 band edges, with spin–orbit shifts from r²SCAN in VASP, are placed by the electrostatic potential at the sheet's innermost atoms. The values are the cells' weighted mean.", "check_against_measurements": {"summary": "Against published spectra of 18 monolayers on clean conductors (such as those of Bruix et al.), hole barriers were 0.20 eV off (root mean square, and 0.64 at worst), and the change from one channel to another 0.13 eV off, while three monolayer transistors' electron barriers (Xing et al. and Liu et al.) were 0.16 to 0.63 eV under the calculated ones. The change from one contact to another is much less sure: in those spectra it was 0.23 eV off, no better than predicting no change (0.20), and in devices, mostly of thicker flakes that were calculated as one sheet, it was 0.34 eV off against 0.42, a gain that rests on one laboratory's series, with only 5 of 14 large calculated changes measured at half their size or more. One more measured contact gave no result, as its relaxation didn't settle. A later comparison, with one spectrum each of MoSSe, WSSe, PtTe₂, phosphorene, arsenene and PbI₂ (such as that of Sakano et al.), was worse: their hole barriers were 0.38 eV off (0.73 for phosphorene), and a change of channel 0.41 eV, against 0.73 for predicting none. Beyond those, only the dichalcogenides of Mo and W, PtSe₂, InSe and GaSe were compared. The other properties, the metallic compounds and most of the other contacts weren't.", "properties": {"electron barrier": {"bar": "missed, with an error of 0.23 eV in a change of contact in spectra, against 0.20 for predicting no change, though it met the bar in devices and, over all the spectra, for a change of channel", "least_change_taken_as_resolved": "0.45 eV"}, "hole barrier": {"bar": "missed, with an error of 0.23 eV in a change of contact in spectra, against 0.20 for predicting no change, though it met the bar in devices and, over all the spectra, for a change of channel", "least_change_taken_as_resolved": "0.45 eV"}}, "failed": {"a barrier's change between two contacts, against spectra": "an error in a change of 0.23 eV, against a bar of 0.40 and 0.20 for predicting no change, though it beat that against devices"}}, "limits": "This is an ideal, clean and static contact to an undoped sheet, unlike a metal that is evaporated straight onto one. The free sheet's edges are moved rigidly, which leaves out the contact's screening of the gap and the mixing of their states. Barriers read from transistors can be far lower. Only pure Fe, Co and Ni have spin, and no charge density wave is looked for, though a contact's free top layer can relax into one. The sheet can shift one thin slab's work function by up to about 0.3 eV.", "caution": "Some of these results are doubtful; see the notes after them.", "definitions": "The electron barrier is the sheet's conduction edge less the Fermi level, and the hole barrier the Fermi level less its valence edge. The spacing is between the two facing planes of atoms. The work of separation parts the two without letting either relax.", "free_sheet": {"structure": "2H", "lattice_A": [3.172, 3.172], "ionisation_energy_eV": 6.305, "electron_affinity_eV": 4.228}, "values": {"electron_barrier_eV": 0.553, "hole_barrier_eV": 1.525, "work_function_of_slab_underside_eV": 5.012, "vacuum_level_change_on_adding_sheet_eV": -0.231, "rigid_work_of_separation_J_per_m2": 0.569, "spacing_between_outer_planes_A": 2.506}, "cells": [{"contact_thickness": "5 planes", "contact_strains": [0.0354, 0.0145], "area_A2": 104.58, "weight": 0.5, "values": {"electron_barrier_eV": 0.547, "hole_barrier_eV": 1.53, "work_function_of_slab_underside_eV": 5.036, "vacuum_level_change_on_adding_sheet_eV": -0.263, "rigid_work_of_separation_J_per_m2": 0.576, "spacing_between_outer_planes_A": 2.502}, "largest_force_eV_per_A": 0.021, "structure_from_learned_potential": {"cell_A": [[-9.517, 0.0, 0.0], [3.172, -10.989, 0.0], [0.0, 0.0, 27.235]], "symbols": ["Mo", "S", "S", "Mo", "S", "S", "Mo", "S", "S", "Mo", "S", "S", "Mo", "S", "S", "Mo", "S", "S", "Mo", "S", "S", "Mo", "S", "S", "Mo", "S", "S", "Mo", "S", "S", "Mo", "S", "S", "Mo", "S", "S", "Si", "Si", "Si", "Si", "Si", "Co", "Co", "Co", "Co", "Co", "Si", "Si", "Si", "Si", "Si", "Si", "Si", "Si", "Si", "Si", "Co", "Co", "Co", "Co", "Co", "Si", "Si", "Si", "Si", "Si", "Si", "Si", "Si", "Si", "Si", "Co", "Co", "Co", "Co", "Co", "Si", "Si", "Si", "Si", "Si", "Si", "Si", "Si", "Si", "Si", "Co", "Co", "Co", "Co", "Co", "Si", "Si", "Si", "Si", "Si", "Si", "Si", "Si", "Si", "Si", "Co", "Co", "Co", "Co", "Co", "Si", "Si", "Si", "Si", "Si"], "positions_A": [[-10.408, -12.299, 18.645], [-10.431, -10.466, 20.194], [-10.37, -10.467, 17.079], [-12.003, -9.576, 18.571], [-12.022, -7.738, 20.155], [-11.968, -7.721, 17.047], [-13.569, -6.777, 18.569], [-13.567, -4.98, 20.162], [-13.546, -4.902, 16.963], [-7.221, -12.285, 18.662], [-7.19, -10.452, 20.208], [-7.24, -10.475, 17.081], [-8.806, -9.561, 18.67], [-8.814, -7.724, 20.235], [-8.812, -7.733, 17.155], [-10.407, -6.812, 18.654], [-10.411, -4.976, 20.209], [-10.392, -4.991, 17.086], [-11.982, -4.055, 18.615], [-11.992, -2.227, 20.208], [-11.968, -2.195, 17.11], [-4.055, -12.312, 18.606], [-4.052, -10.479, 20.148], [-4.049, -10.535, 16.944], [-5.616, -9.574, 18.576], [-5.6, -7.738, 20.16], [-5.657, -7.71, 17.051], [-7.217, -6.813, 18.663], [-7.208, -4.971, 20.204], [-7.233, -5.0, 17.087], [-8.817, -4.08, 18.644], [-8.802, -2.235, 20.204], [-8.843, -2.262, 17.101], [-5.624, -4.065, 18.603], [-5.648, -2.24, 20.185], [-5.634, -2.231, 17.074], [0.069, -0.076, 14.283], [-3.112, -2.32, 14.282], [0.087, -6.681, 14.25], [-6.246, -4.456, 14.268], [-3.094, -8.847, 14.27], [-0.782, -2.207, 14.344], [-3.969, -4.457, 14.548], [-0.801, -8.8, 14.35], [-7.122, -6.58, 14.351], [-7.149, 0.059, 14.555], [1.502, -8.708, 14.258], [-4.862, 0.073, 14.281], [-1.664, -4.335, 14.298], [-7.973, -2.081, 14.283], [-4.837, -6.528, 14.249], [-6.345, -7.692, 12.55], [0.0, -9.89, 12.55], [0.0, -3.297, 12.55], [-6.345, -1.099, 12.55], [-3.172, -5.495, 12.55], [2.379, -9.89, 12.593], [-3.965, -1.099, 12.593], [-0.793, -5.495, 12.593], [-7.138, -3.297, 12.593], [-3.965, -7.692, 12.593], [1.586, -5.495, 12.55], [-1.586, -7.692, 12.55], [-1.586, -1.099, 12.55], [-4.758, -9.89, 12.55], [-4.758, -3.297, 12.55], [-6.345, -4.396, 10.7], [0.0, -6.594, 10.7], [-9.517, 0.0, 10.7], [-3.172, -8.791, 10.7], [-3.172, -2.198, 10.7], [-7.138, -6.594, 10.694], [-0.793, -8.791, 10.694], [-0.793, -2.198, 10.694], [-3.965, -10.989, 10.694], [-3.965, -4.396, 10.694], [-7.931, -2.198, 10.7], [-1.586, -4.396, 10.7], [1.586, -8.791, 10.7], [-4.758, -6.594, 10.7], [-4.758, 0.0, 10.7], [-6.345, -1.099, 8.812], [0.0, -3.297, 8.812], [-6.345, -7.692, 8.812], [-3.172, -5.495, 8.812], [0.0, -9.89, 8.812], [-7.138, -3.297, 8.865], [-0.793, -5.495, 8.865], [2.379, -9.89, 8.865], [-3.965, -7.692, 8.865], [-3.965, -1.099, 8.865], [-4.758, -9.89, 8.812], [-1.586, -1.099, 8.812], [1.586, -5.495, 8.812], [-4.758, -3.297, 8.812], [-1.586, -7.692, 8.812], [-3.172, -8.791, 7.047], [0.0, 0.0, 7.047], [-6.345, -4.396, 7.047], [-3.172, -2.198, 7.047], [0.0, -6.594, 7.047], [-3.965, -10.989, 7.0], [-0.793, -2.198, 7.0], [-7.138, -6.594, 7.0], [-3.965, -4.396, 7.0], [-0.793, -8.791, 7.0], [-4.758, -6.594, 7.047], [1.586, -8.791, 7.047], [-7.931, -2.198, 7.047], [-1.586, -10.989, 7.047], [-1.586, -4.396, 7.047]]}, "structure_after_dft": {"cell_A": [[-9.517, 0.0, 0.0], [3.172, -10.989, 0.0], [0.0, 0.0, 27.235]], "symbols": ["Mo", "S", "S", "Mo", "S", "S", "Mo", "S", "S", "Mo", "S", "S", "Mo", "S", "S", "Mo", "S", "S", "Mo", "S", "S", "Mo", "S", "S", "Mo", "S", "S", "Mo", "S", "S", "Mo", "S", "S", "Mo", "S", "S", "Si", "Si", "Si", "Si", "Si", "Co", "Co", "Co", "Co", "Co", "Si", "Si", "Si", "Si", "Si", "Si", "Si", "Si", "Si", "Si", "Co", "Co", "Co", "Co", "Co", "Si", "Si", "Si", "Si", "Si", "Si", "Si", "Si", "Si", "Si", "Co", "Co", "Co", "Co", "Co", "Si", "Si", "Si", "Si", "Si", "Si", "Si", "Si", "Si", "Si", "Co", "Co", "Co", "Co", "Co", "Si", "Si", "Si", "Si", "Si", "Si", "Si", "Si", "Si", "Si", "Co", "Co", "Co", "Co", "Co", "Si", "Si", "Si", "Si", "Si"], "positions_A": [[-10.446, -12.286, 18.501], [-10.459, -10.447, 20.04], [-10.424, -10.456, 16.912], [-12.035, -9.562, 18.44], [-12.045, -7.726, 20.004], [-12.022, -7.726, 16.871], [-13.598, -6.779, 18.436], [-13.595, -4.966, 20.004], [-13.578, -4.882, 16.84], [-7.261, -12.276, 18.496], [-7.228, -10.448, 20.037], [-7.246, -10.454, 16.879], [-8.843, -9.549, 18.517], [-8.849, -7.712, 20.065], [-8.854, -7.738, 16.989], [-10.445, -6.812, 18.487], [-10.437, -4.97, 20.023], [-10.442, -4.976, 16.872], [-12.014, -4.031, 18.468], [-12.02, -2.209, 20.045], [-12.028, -2.18, 16.938], [-4.087, -12.326, 18.481], [-4.09, -10.475, 20.002], [-4.077, -10.542, 16.834], [-5.652, -9.558, 18.436], [-5.643, -7.72, 20.006], [-5.667, -7.71, 16.887], [-7.253, -6.81, 18.492], [-7.254, -4.974, 20.034], [-7.249, -4.983, 16.907], [-8.844, -4.073, 18.462], [-8.857, -2.244, 20.036], [-8.862, -2.248, 16.923], [-5.669, -4.043, 18.473], [-5.677, -2.231, 20.055], [-5.677, -2.224, 16.926], [0.058, -0.083, 14.356], [-3.114, -2.328, 14.381], [0.092, -6.683, 14.32], [-6.265, -4.437, 14.335], [-3.077, -8.843, 14.326], [-0.778, -2.218, 14.411], [-3.981, -4.465, 14.621], [-0.8, -8.798, 14.423], [-7.116, -6.57, 14.43], [-7.156, 0.076, 14.632], [1.506, -8.696, 14.328], [-4.858, 0.068, 14.354], [-1.657, -4.343, 14.391], [-7.961, -2.085, 14.356], [-4.855, -6.519, 14.278], [-6.345, -7.692, 12.616], [0.0, -9.89, 12.616], [0.0, -3.297, 12.616], [-6.345, -1.099, 12.616], [-3.172, -5.495, 12.616], [2.379, -9.89, 12.672], [-3.965, -1.099, 12.672], [-0.793, -5.495, 12.672], [-7.138, -3.297, 12.672], [-3.965, -7.692, 12.672], [1.586, -5.495, 12.616], [-1.586, -7.692, 12.616], [-1.586, -1.099, 12.616], [-4.758, -9.89, 12.616], [-4.758, -3.297, 12.616], [-6.345, -4.396, 10.78], [0.0, -6.594, 10.78], [-9.517, 0.0, 10.78], [-3.172, -8.791, 10.78], [-3.172, -2.198, 10.78], [-7.138, -6.594, 10.779], [-0.793, -8.791, 10.779], [-0.793, -2.198, 10.779], [-3.965, -10.989, 10.779], [-3.965, -4.396, 10.779], [-7.931, -2.198, 10.78], [-1.586, -4.396, 10.78], [1.586, -8.791, 10.78], [-4.758, -6.594, 10.78], [-4.758, 0.0, 10.78], [-6.345, -1.099, 8.905], [0.0, -3.297, 8.905], [-6.345, -7.692, 8.905], [-3.172, -5.495, 8.905], [0.0, -9.89, 8.905], [-7.138, -3.297, 8.95], [-0.793, -5.495, 8.95], [2.379, -9.89, 8.95], [-3.965, -7.692, 8.95], [-3.965, -1.099, 8.95], [-4.758, -9.89, 8.905], [-1.586, -1.099, 8.905], [1.586, -5.495, 8.905], [-4.758, -3.297, 8.905], [-1.586, -7.692, 8.905], [-3.172, -8.791, 7.134], [0.0, 0.0, 7.134], [-6.345, -4.396, 7.134], [-3.172, -2.198, 7.134], [0.0, -6.594, 7.134], [-3.965, -10.989, 7.075], [-0.793, -2.198, 7.075], [-7.138, -6.594, 7.075], [-3.965, -4.396, 7.075], [-0.793, -8.791, 7.075], [-4.758, -6.594, 7.134], [1.586, -8.791, 7.134], [-7.931, -2.198, 7.134], [-1.586, -10.989, 7.134], [-1.586, -4.396, 7.134]]}}, {"contact_thickness": "6 planes", "contact_strains": [0.0354, 0.0145], "area_A2": 104.58, "weight": 0.5, "values": {"electron_barrier_eV": 0.558, "hole_barrier_eV": 1.52, "work_function_of_slab_underside_eV": 4.988, "vacuum_level_change_on_adding_sheet_eV": -0.199, "rigid_work_of_separation_J_per_m2": 0.561, "spacing_between_outer_planes_A": 2.51}, "largest_force_eV_per_A": 0.017, "structure_from_learned_potential": {"cell_A": [[-9.517, 0.0, 0.0], [3.172, -10.989, 0.0], [0.0, 0.0, 29.09]], "symbols": ["Mo", "S", "S", "Mo", "S", "S", "Mo", "S", "S", "Mo", "S", "S", "Mo", "S", "S", "Mo", "S", "S", "Mo", "S", "S", "Mo", "S", "S", "Mo", "S", "S", "Mo", "S", "S", "Mo", "S", "S", "Mo", "S", "S", "Si", "Si", "Si", "Si", "Si", "Co", "Co", "Co", "Co", "Co", "Si", "Si", "Si", "Si", "Si", "Si", "Si", "Si", "Si", "Si", "Co", "Co", "Co", "Co", "Co", "Si", "Si", "Si", "Si", "Si", "Si", "Si", "Si", "Si", "Si", "Co", "Co", "Co", "Co", "Co", "Si", "Si", "Si", "Si", "Si", "Si", "Si", "Si", "Si", "Si", "Co", "Co", "Co", "Co", "Co", "Si", "Si", "Si", "Si", "Si", "Si", "Si", "Si", "Si", "Si", "Co", "Co", "Co", "Co", "Co", "Si", "Si", "Si", "Si", "Si", "Co", "Co", "Co", "Co", "Co", "Si", "Si", "Si", "Si", "Si", "Si", "Si", "Si", "Si", "Si"], "positions_A": [[-10.399, -12.304, 20.498], [-10.424, -10.47, 22.048], [-10.362, -10.471, 18.934], [-11.996, -9.58, 20.425], [-12.015, -7.742, 22.008], [-11.959, -7.726, 18.9], [-13.561, -6.781, 20.422], [-13.56, -4.985, 22.014], [-13.538, -4.905, 18.814], [-7.213, -12.289, 20.519], [-7.182, -10.456, 22.064], [-7.233, -10.479, 18.938], [-8.799, -9.565, 20.525], [-8.807, -7.727, 22.09], [-8.804, -7.738, 19.009], [-10.4, -6.816, 20.508], [-10.404, -4.981, 22.063], [-10.383, -4.995, 18.941], [-11.975, -4.059, 20.469], [-11.985, -2.232, 22.063], [-11.958, -2.199, 18.964], [-4.048, -12.316, 20.46], [-4.044, -10.483, 22.001], [-4.043, -10.54, 18.796], [-5.609, -9.578, 20.431], [-5.591, -7.742, 22.014], [-5.651, -7.715, 18.905], [-7.21, -6.818, 20.517], [-7.2, -4.976, 22.058], [-7.226, -5.005, 18.942], [-8.809, -4.085, 20.499], [-8.794, -2.24, 22.059], [-8.837, -2.266, 18.956], [-5.617, -4.069, 20.456], [-5.64, -2.244, 22.038], [-5.627, -2.235, 18.928], [0.069, -0.073, 16.133], [-3.115, -2.317, 16.131], [0.085, -6.678, 16.1], [-6.247, -4.453, 16.119], [-3.099, -8.845, 16.121], [-0.782, -2.207, 16.203], [-3.967, -4.458, 16.409], [-0.802, -8.8, 16.209], [-7.121, -6.58, 16.211], [-7.148, 0.059, 16.417], [1.504, -8.71, 16.108], [-4.859, 0.071, 16.131], [-1.661, -4.337, 16.147], [-7.97, -2.084, 16.135], [-4.833, -6.53, 16.1], [-6.345, -7.692, 14.41], [0.0, -9.89, 14.41], [0.0, -3.297, 14.41], [-6.345, -1.099, 14.41], [-3.172, -5.495, 14.41], [2.379, -9.89, 14.436], [-3.965, -1.099, 14.436], [-0.793, -5.495, 14.436], [-7.138, -3.297, 14.436], [-3.965, -7.692, 14.436], [1.586, -5.495, 14.41], [-1.586, -7.692, 14.41], [-1.586, -1.099, 14.41], [-4.758, -9.89, 14.41], [-4.758, -3.297, 14.41], [-6.345, -4.396, 12.535], [0.0, -6.594, 12.535], [-9.517, 0.0, 12.535], [-3.172, -8.791, 12.535], [-3.172, -2.198, 12.535], [-7.138, -6.594, 12.574], [-0.793, -8.791, 12.574], [-0.793, -2.198, 12.574], [-3.965, -10.989, 12.574], [-3.965, -4.396, 12.574], [-7.931, -2.198, 12.535], [-1.586, -4.396, 12.535], [1.586, -8.791, 12.535], [-4.758, -6.594, 12.535], [-4.758, 0.0, 12.535], [-6.345, -1.099, 10.712], [0.0, -3.297, 10.712], [-6.345, -7.692, 10.712], [-3.172, -5.495, 10.712], [0.0, -9.89, 10.712], [-7.138, -3.297, 10.678], [-0.793, -5.495, 10.678], [2.379, -9.89, 10.678], [-3.965, -7.692, 10.678], [-3.965, -1.099, 10.678], [-4.758, -9.89, 10.712], [-1.586, -1.099, 10.712], [1.586, -5.495, 10.712], [-4.758, -3.297, 10.712], [-1.586, -7.692, 10.712], [-3.172, -8.791, 8.811], [0.0, 0.0, 8.811], [-6.345, -4.396, 8.811], [-3.172, -2.198, 8.811], [0.0, -6.594, 8.811], [-3.965, -10.989, 8.863], [-0.793, -2.198, 8.863], [-7.138, -6.594, 8.863], [-3.965, -4.396, 8.863], [-0.793, -8.791, 8.863], [-4.758, -6.594, 8.811], [1.586, -8.791, 8.811], [-7.931, -2.198, 8.811], [-1.586, -10.989, 8.811], [-1.586, -4.396, 8.811], [-3.965, -7.692, 7.0], [2.379, -9.89, 7.0], [-7.138, -3.297, 7.0], [-3.965, -1.099, 7.0], [-0.793, -5.495, 7.0], [-4.758, -3.297, 7.048], [-7.931, -5.495, 7.048], [-4.758, -9.89, 7.048], [-1.586, -7.692, 7.048], [-1.586, -1.099, 7.048], [-3.172, -5.495, 7.048], [-6.345, -7.692, 7.048], [-6.345, -1.099, 7.048], [0.0, -9.89, 7.048], [0.0, -3.297, 7.048]]}, "structure_after_dft": {"cell_A": [[-9.517, 0.0, 0.0], [3.172, -10.989, 0.0], [0.0, 0.0, 29.09]], "symbols": ["Mo", "S", "S", "Mo", "S", "S", "Mo", "S", "S", "Mo", "S", "S", "Mo", "S", "S", "Mo", "S", "S", "Mo", "S", "S", "Mo", "S", "S", "Mo", "S", "S", "Mo", "S", "S", "Mo", "S", "S", "Mo", "S", "S", "Si", "Si", "Si", "Si", "Si", "Co", "Co", "Co", "Co", "Co", "Si", "Si", "Si", "Si", "Si", "Si", "Si", "Si", "Si", "Si", "Co", "Co", "Co", "Co", "Co", "Si", "Si", "Si", "Si", "Si", "Si", "Si", "Si", "Si", "Si", "Co", "Co", "Co", "Co", "Co", "Si", "Si", "Si", "Si", "Si", "Si", "Si", "Si", "Si", "Si", "Co", "Co", "Co", "Co", "Co", "Si", "Si", "Si", "Si", "Si", "Si", "Si", "Si", "Si", "Si", "Co", "Co", "Co", "Co", "Co", "Si", "Si", "Si", "Si", "Si", "Co", "Co", "Co", "Co", "Co", "Si", "Si", "Si", "Si", "Si", "Si", "Si", "Si", "Si", "Si"], "positions_A": [[-10.433, -12.288, 20.347], [-10.446, -10.45, 21.888], [-10.415, -10.459, 18.76], [-12.023, -9.564, 20.289], [-12.032, -7.729, 21.856], [-12.014, -7.729, 18.722], [-13.587, -6.781, 20.289], [-13.582, -4.967, 21.855], [-13.569, -4.887, 18.688], [-7.249, -12.281, 20.345], [-7.22, -10.45, 21.884], [-7.234, -10.455, 18.728], [-8.834, -9.551, 20.36], [-8.838, -7.715, 21.911], [-8.841, -7.738, 18.828], [-10.434, -6.816, 20.334], [-10.426, -4.974, 21.87], [-10.431, -4.981, 18.718], [-12.002, -4.034, 20.316], [-12.008, -2.211, 21.893], [-12.012, -2.185, 18.785], [-4.076, -12.328, 20.333], [-4.079, -10.476, 21.852], [-4.068, -10.542, 18.685], [-5.643, -9.558, 20.287], [-5.632, -7.722, 21.859], [-5.653, -7.711, 18.741], [-7.242, -6.813, 20.342], [-7.245, -4.977, 21.884], [-7.236, -4.985, 18.763], [-8.834, -4.074, 20.309], [-8.845, -2.247, 21.887], [-8.846, -2.248, 18.772], [-5.658, -4.045, 20.325], [-5.663, -2.232, 21.905], [-5.667, -2.228, 18.776], [0.058, -0.078, 16.197], [-3.116, -2.328, 16.216], [0.094, -6.681, 16.165], [-6.26, -4.448, 16.164], [-3.08, -8.839, 16.169], [-0.781, -2.215, 16.256], [-3.98, -4.465, 16.468], [-0.801, -8.797, 16.265], [-7.114, -6.571, 16.273], [-7.154, 0.074, 16.479], [1.509, -8.696, 16.173], [-4.859, 0.073, 16.188], [-1.657, -4.341, 16.225], [-7.968, -2.084, 16.192], [-4.85, -6.529, 16.126], [-6.345, -7.692, 14.466], [0.0, -9.89, 14.466], [0.0, -3.297, 14.466], [-6.345, -1.099, 14.466], [-3.172, -5.495, 14.466], [2.379, -9.89, 14.506], [-3.965, -1.099, 14.506], [-0.793, -5.495, 14.506], [-7.138, -3.297, 14.506], [-3.965, -7.692, 14.506], [1.586, -5.495, 14.466], [-1.586, -7.692, 14.466], [-1.586, -1.099, 14.466], [-4.758, -9.89, 14.466], [-4.758, -3.297, 14.466], [-6.345, -4.396, 12.609], [0.0, -6.594, 12.609], [-9.517, 0.0, 12.609], [-3.172, -8.791, 12.609], [-3.172, -2.198, 12.609], [-7.138, -6.594, 12.631], [-0.793, -8.791, 12.631], [-0.793, -2.198, 12.631], [-3.965, -10.989, 12.631], [-3.965, -4.396, 12.631], [-7.931, -2.198, 12.609], [-1.586, -4.396, 12.609], [1.586, -8.791, 12.609], [-4.758, -6.594, 12.609], [-4.758, 0.0, 12.609], [-6.345, -1.099, 10.777], [0.0, -3.297, 10.777], [-6.345, -7.692, 10.777], [-3.172, -5.495, 10.777], [0.0, -9.89, 10.777], [-7.138, -3.297, 10.764], [-0.793, -5.495, 10.764], [2.379, -9.89, 10.764], [-3.965, -7.692, 10.764], [-3.965, -1.099, 10.764], [-4.758, -9.89, 10.777], [-1.586, -1.099, 10.777], [1.586, -5.495, 10.777], [-4.758, -3.297, 10.777], [-1.586, -7.692, 10.777], [-3.172, -8.791, 8.893], [0.0, 0.0, 8.893], [-6.345, -4.396, 8.893], [-3.172, -2.198, 8.893], [0.0, -6.594, 8.893], [-3.965, -10.989, 8.932], [-0.793, -2.198, 8.932], [-7.138, -6.594, 8.932], [-3.965, -4.396, 8.932], [-0.793, -8.791, 8.932], [-4.758, -6.594, 8.893], [1.586, -8.791, 8.893], [-7.931, -2.198, 8.893], [-1.586, -10.989, 8.893], [-1.586, -4.396, 8.893], [-3.965, -7.692, 7.062], [2.379, -9.89, 7.062], [-7.138, -3.297, 7.062], [-3.965, -1.099, 7.062], [-0.793, -5.495, 7.062], [-4.758, -3.297, 7.127], [-7.931, -5.495, 7.127], [-4.758, -9.89, 7.127], [-1.586, -7.692, 7.127], [-1.586, -1.099, 7.127], [-3.172, -5.495, 7.127], [-6.345, -7.692, 7.127], [-6.345, -1.099, 7.127], [0.0, -9.89, 7.127], [0.0, -3.297, 7.127]]}}], "notes_on_the_results": {"notes": ["some of the sheet's atoms lie about a bond's length from the contact's, so mixed states may lie in its gap"]}, "run_times": ["starting structure from the learned potential PET-MAD, 2 runs (111 to 126 atoms): 58 to 81 s each on 16 vCPUs (AMD EPYC).", "r²SCAN+rVV10 relaxation in our DFT code, 2 runs (111 to 126 atoms): 283 to 332 s each on 60 vCPUs (AMD EPYC).", "r²SCAN+rVV10 single point in our DFT code, 2 runs (111 to 126 atoms): 104 to 170 s each on 60 vCPUs (AMD EPYC).", "r²SCAN+rVV10 single points on the whole and its two parts in our DFT code (111 atoms): 149 s on 60 vCPUs (AMD EPYC).", "r²SCAN+rVV10 single points on the whole and its two parts in our DFT code (126 atoms): 119 s on 60 vCPUs (AMD EPYC)."]}